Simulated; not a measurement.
{"formula": "CsAc2(IO6)(O2)", "space_group": "P2/m", "property": "spin–orbit splittings at the band edges", "method": {"name": "r²SCAN with spin–orbit coupling", "program": "dft", "known_error": "In our tests on 11 semiconductors with no atom heavier than tellurium, r²SCAN's split-off energies were typically 5% under the measured ones (in Carrier and Wei, arXiv:cond-mat/0403409), while its gaps are usually too narrow, and its spin splittings have had only one test against measurement (Sakano et al., arXiv:1205.3005)."}, "notes": ["The bands, and so the gap, were made self-consistent with spin–orbit coupling, with no atom moved.", "The crystal has an inversion, which with time reversal keeps every level twofold, so no band's spins are split.", "Coordinates of k are in the reciprocal axes of the conventional cell.", "The remaining notes are on the crystal's structure and ground state.", "The gap in r²SCAN is typically 20 to 30% too narrow, by our tests."], "structure": {"cell": {"a": 4.654, "b": 5.436, "c": 8.138, "beta": 105.76}, "sites": [["Cs", "1a", 0, 0, 0], ["Ac", "2n", 0.3872, 0.5, 0.6966], ["I", "1c", 0, 0, 0.5], ["O", "2m", 0.3259, 0, 0.6946], ["O", "2n", 0.3355, 0.5, 0.9931], ["O", "4o", 0.1663, 0.2582, 0.3979]], "relaxed_in": "r²SCAN", "starting_structure": "a calculated one from the Alexandria database"}, "values": {"r²SCAN_gap_without_the_coupling_eV": 2.46, "r²SCAN_gap_with_the_coupling_eV": 2.46, "valence_top_at": "zone-boundary point k = (0.5, 0, 0)", "conduction_bottom_at": "Γ", "valence_spin_splitting_meV": 0, "valence_spin_splitting_coefficient_α_eV_Å": 0, "conduction_spin_splitting_meV": 0, "conduction_spin_splitting_coefficient_α_eV_Å": 0}, "ground_state": {"method": "r²SCAN", "program": "dft", "energy_above_hull_meV_per_atom": 13, "magnetic_order": "none"}, "notes_on_the_results": {"notes": ["Without the coupling, neither edge is a threefold level that lies clear of the other bands, so no split-off energy is given."]}, "run_times": {"this_property": ["r²SCAN+SOC single point with band energies (12 atoms, 60 k-points, with a search for the band edges over many further k-points): 3.5 min on 16 vCPUs (Intel Xeon)."]}}